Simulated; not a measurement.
{"formula": "Y3Au7Si4", "space_group": "C2/m", "property": "electric field gradients and quadrupole couplings", "method": {"name": "r²SCAN", "program": "dft", "known_error": "These runs use's own PAW data, which differ from the ground state's."}, "notes": ["The gradients are for atoms at rest. Vzz is the tensor's principal value of largest size. A coupling is the size of eQVzz/h, for the isotope's tabulated quadrupole moment Q (Stone, IAEA, INDC(NDS)-0833, 2021). A site's number counts its element's sites in the structure's order.", "Spin–orbit coupling is left out, which can move the gradients at and beside Au. In our tests it moved some heavy elements' by next to nothing, and Bi's in Bi₂Se₃ by over half."], "caution": "Some of these results are doubtful; see the notes after them.", "structure": {"cell": {"a": 15.896, "b": 4.266, "c": 9.507, "beta": 125.88}, "sites": [["Y", "2a", 0, 0, 0], ["Y", "4i", 0.3146, 0, 0.3163], ["Au", "2c", 0, 0, 0.5], ["Au", "4i", 0.1559, 0, 0.4111], ["Au", "4i", 0.3184, 0, 0.962], ["Au", "4i", 0.4942, 0, 0.7129], ["Si", "4i", 0.1207, 0, 0.8373], ["Si", "4i", 0.3347, 0, 0.7195]], "relaxed_in": "r²SCAN", "starting_structure": "a calculated one from the Alexandria database"}, "values": {"sites": {"Y1": {"Vzz_1e21_V_per_m2": 3.66, "asymmetry": 0.97}, "Y2": {"Vzz_1e21_V_per_m2": 1.43, "asymmetry": 0.83}, "Au1": {"Vzz_1e21_V_per_m2": -12.2, "asymmetry": 0.35, "Vzz_axis": "towards a neighbouring Si", "isotope": "197Au", "quadrupole_coupling_size_MHz": 162, "highest_NQR_line_MHz": 82.6}, "Au2": {"Vzz_1e21_V_per_m2": 16.1, "asymmetry": 0.67, "Vzz_axis": "at 76° to its shortest bond (to Si)", "isotope": "197Au", "quadrupole_coupling_size_MHz": 213, "highest_NQR_line_MHz": 114}, "Au3": {"Vzz_1e21_V_per_m2": -10.3, "asymmetry": 0.28, "Vzz_axis": "at 37° to its shortest bond (to Si)", "isotope": "197Au", "quadrupole_coupling_size_MHz": 137, "highest_NQR_line_MHz": 69.2}, "Au4": {"Vzz_1e21_V_per_m2": -7.0, "asymmetry": 0.72, "Vzz_axis": "at 31° to its shortest bond (to Si)", "isotope": "197Au", "quadrupole_coupling_size_MHz": 92.5, "highest_NQR_line_MHz": 50.1}, "Si1": {"Vzz_1e21_V_per_m2": -3.38, "asymmetry": 0.79}, "Si2": {"Vzz_1e21_V_per_m2": 1.58, "asymmetry": 0.75}}}, "ground_state": {"method": "r²SCAN", "program": "dft", "energy_above_hull_meV_per_atom": 27, "magnetic_order": "none"}, "notes_on_the_results": {"notes": ["At Au4, a coarser mesh of k-points changes the gradient by 5%.", "By Löwdin's projections in the DFT code, Au1's d orbitals hold 9.62 electrons, and dxy + dx²−y² − (dxz + dyz)/2 − dz² is +0.11, with z along the axis of Vzz; Au2's d orbitals hold 9.59 electrons, and dxy + dx²−y² − (dxz + dyz)/2 − dz² is −0.06, with z along the axis of Vzz; Au3's d orbitals hold 9.56 electrons, and dxy + dx²−y² − (dxz + dyz)/2 − dz² is +0.03, with z along the axis of Vzz. These counts move charge from anions to cations, so they compare only between sites with like neighbours, and to about 0.03 electron. A positive imbalance makes Vzz more positive, but uneven p orbitals, which aren't counted, often outweigh it.", "The gradient at Au1, Au2, Au3 and Au4 is less sure than the known error says. Those of linear gold(I) were 11 to 38% too small, and those of square-planar gold(III) up to 1.9 mm/s off, most of all where the measured one is near zero.", "At Y1, Y2, Si1 and Si2, a coarser mesh of k-points may change the gradient by up to a quarter, or by 0.04 × 10²¹ V/m² where it is small.", "Where the asymmetry is near 1, Vzz's sign and axis say little."]}, "run_times": {"this_property": ["r²SCAN single point with electric field gradients (14 atoms, 675 k-points): 35 s on 16 vCPUs (Intel Xeon).", "r²SCAN single point with electric field gradients on a coarser k-mesh as a check (14 atoms, 400 k-points): 2.2 min on 4 vCPUs (Intel Xeon).", "r²SCAN single point (14 atoms, 400 k-points): 22 s on 16 vCPUs (AMD EPYC).", "Together these used 24 vCPU-minutes."]}}